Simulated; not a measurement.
{"formula": "K4MgU3O12", "space_group": "Im-3m", "property": "refractive index and optical absorption", "method": {"name": "r²SCAN with spin–orbit coupling, by independent particles, with the shift that would give HSE06's gap without the coupling, and without excitons, local fields or phonons", "program": "dft", "known_error": "In our tests it missed 15 measured gaps of compounds of Tl, Pb or Bi by 0.4 eV on average, mostly too low, and eight refractive indices were 4% too high."}, "notes": ["Each transition is smeared by 0.1 eV, which limits how well an onset is placed.", "The remaining notes are on the crystal's structure and ground state.", "Where empty 5f levels set the gap, that in r²SCAN can be far narrower than a hybrid functional's, and we haven't tested it against measurement.", "With spin–orbit coupling a gap in r²SCAN is usually too narrow, so it needn't be nearer the real one than the gap without."], "caution": "Some of these results are doubtful; see the notes after them.", "values": {"refractive_index_at_long_wavelengths": 1.98, "electronic_permittivity": 3.91, "refractive_index_at_589_nm": 2.03, "abbe_number": 23, "onset_of_direct_absorption_at_1_per_μm_eV": 3.6, "onset_above_band_gap_eV": 0.11, "onset_of_direct_absorption_at_10_per_μm_eV": 4.31, "direct_absorption_at_589_nm_per_μm": 0, "efficiency_of_an_ideal_solar_cell_0.5_μm_thick_by_direct_absorption_percent": 0.8}, "structure": {"cell": {"a": 8.468}, "sites": [["K", "8c", 0.25, 0.25, 0.25], ["Mg", "2a", 0, 0, 0], ["U", "6b", 0, 0.5, 0.5], ["O", "12d", 0.25, 0, 0.5], ["O", "12e", 0.2657, 0, 0]], "relaxed_in": "r²SCAN", "starting_structure": "a calculated one from the Alexandria database"}, "ground_state": {"method": "r²SCAN", "program": "dft", "energy_above_hull_meV_per_atom": 16, "magnetic_order": "none"}, "notes_on_the_results": {"notes": ["Every transition is moved up by 1.60 eV, which without the coupling would make the least direct gap 4.10 eV, as in HSE06. The coupling narrows r²SCAN's least direct gap by 0.54 eV, to 1.96 eV, which the shift makes 3.56 eV. It narrows r²SCAN's band gap by 0.57 eV, and the same change turns the 4.06 eV in HSE06 into 3.49 eV. The calculated cell is nearly 4 copies of a smaller one, whose bands it folds together, so the least direct gap here may be an indirect gap of that smaller cell.", "Up to 11 eV, the mean ε₂, smoothed by 0.1 eV, has peaks of 3.6 at 5.9 eV, 3.4 at 6.7 eV and 4.2 at 9.1 eV.", "Without the coupling, by the same functional and shift, absorption would reach 1 per μm at 4.28 eV, which is 0.22 eV above its band gap of 4.06 eV; the index at 589 nm would be 2.04; the Abbe number would be 23.5; a film's efficiency would be 0.0%.", "With an empty 5f shell, the real absorption can begin far under HSE06's gap. UO₃'s begins about 1 eV under it (Wei et al., Chem. Sci. 16, 6744, 2025), and uranyl salts absorb from 2.5 eV (Skrodzki et al., Sci. Rep. 8, 11629, 2018), though our HSE06 gives UO₂F₂ a gap of 5.0 eV. r²SCAN misplaces the f levels of uranium, so the transitions from or to them are unreliable.", "HSE06's own gap with the coupling is 3.31 eV, where this spectrum takes 3.49."]}, "run_times": {"this_property": ["HSE06 single point with band energies (20 atoms, 3×3×3 k-mesh, bands at 4 k-points): 1.9 min on 16 vCPUs (Intel Xeon).", "r²SCAN+SOC single point with band energies (20 atoms, 3×3×3 k-mesh, with a search for the band edges over many further k-points): 17 s on 16 vCPUs (Intel Xeon).", "r²SCAN+SOC single point with independent-particle optics (20 atoms, 4×4×4 k-mesh, 24×24×24 k-mesh for the optics, 200 empty bands): 44 min on 32 vCPUs (AMD EPYC).", "r²SCAN single point with independent-particle optics (20 atoms, 4×4×4 k-mesh, 24×24×24 k-mesh for the optics, 180 bands): 69 s on 16 vCPUs (AMD EPYC).", "r²SCAN single point with independent-particle optics (20 atoms, 4×4×4 k-mesh, 180 bands, k·p interpolation between the k-points): 30 s on 4 vCPUs (AMD EPYC).", "Together these used 24 vCPU-hours."]}}